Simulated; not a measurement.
{"formula": "La3Pt8Au", "space_group": "R3m", "property": "Bader charges", "method": {"name": "r²SCAN, with Bader's analysis of the density", "program": "our DFT code", "known_error": "In our tests on over 100 crystals, our DFT code's and VASP's mean charges of an element differed by 0.01 e in the median, and by about 0.3 e at most, in perchlorates, where our DFT code's match a calculation with all the electrons."}, "notes": ["Sites are numbered by element in the order of the structure's list, and are given only where an element's atoms differ by 0.05 e or more.", "A Bader charge is not an oxidation state: in a salt it's usually smaller, and in an alloy it also counts how the atoms share the space.", "Our own script averages the atoms' charges, and gives any maximum of the density on a bond between two like atoms of a non-metal or metalloid to those atoms.", "Electrons between the atoms, as in an electride, count as an atom's unless the density has a maximum there.", "The values leave out spin–orbit coupling."], "structure": {"cell": {"a": 5.468, "c": 26.918}, "sites": [["La", "3a", 0, 0, 0], ["La", "3a", 0, 0, 0.1302], ["La", "3a", 0, 0, 0.5191], ["Pt", "3a", 0, 0, 0.3197], ["Pt", "3a", 0, 0, 0.82], ["Pt", "9b", 0.1668, 0.8332, 0.4037], ["Pt", "9b", 0.1683, 0.8317, 0.9028], ["Au", "3a", 0, 0, 0.6387]], "relaxed_in": "r²SCAN", "starting_structure": "a calculated one from the Alexandria database"}, "values": {"mean_charges_e": {"La": 1.64, "Pt": -0.57, "Au": -0.35}, "charges_of_unlike_sites_e": {"La1": 1.68, "La2": 1.62, "La3": 1.61, "Pt1": -0.45, "Pt2": -0.66, "Pt3": -0.59, "Pt4": -0.56}, "mean_basin_volumes_Å3": {"La": 19.1, "Pt": 19.2, "Au": 21.4}}, "ground_state": {"method": "r²SCAN", "program": "our DFT code", "energy_above_hull_meV_per_atom": 0, "magnetic_order": "none"}, "run_times": {"this_property": ["Our DFT code, r²SCAN single point with Bader charges (12 atoms, 500 k-points): 68 s on 4 vCPUs (AMD EPYC)."]}}